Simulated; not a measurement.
{"formula": "BaNiUS4", "space_group": "P-1", "property": "electric field gradients and quadrupole couplings", "method": {"name": "r²SCAN", "program": "our DFT code", "known_error": "In our tests on 74 crystals, none a known magnet or with a U, 83 quadrupole couplings lay typically 10% from the measured ones, but small ones can be far off, and in four salts with nearly degenerate d orbitals Fe's Mössbauer splittings were mostly 1.6 to 3 times too large."}, "notes": ["The gradients are for atoms at rest. Vzz is the tensor's principal value of largest size. A coupling is the size of eQVzz/h, for the isotope's tabulated quadrupole moment Q (Stone, IAEA, INDC(NDS)-0833, 2021). A site's number counts its element's sites in the structure's order.", "Spin–orbit coupling is left out, which can move the gradients at and beside U. In our tests it moved some heavy elements' by next to nothing, and Bi's in Bi₂Se₃ by over half.", "The gradient at Ni is less sure than the known error says. In our repeats of gradients over 0.3 × 10²¹ V/m² that passed our other checks, our DFT code's and VASP's sizes differed by over a quarter at 17 of 48 sites of Ni and 12 of 44 of Ir, against 4% of all others.", "The gradients are those of the magnetic state, whose order, uneven filling of the orbitals or slight distortion can give a site a gradient or an asymmetry that the structure's symmetry forbids. Where it makes a site's atoms differ, the largest is given. An NQR line leaves out the hyperfine field of that order, which would split it.", "The remaining notes are on the crystal's structure and ground state.", "A partly filled 5f shell has several states in r²SCAN, and a calculation can end in one that is up to 0.1 eV per atom above the lowest, with another gap and another ranking of the magnetic orders. An order of the 5f electrons can distort a crystal far more here than it really does: in our tests it strained a cubic one by 3.5%.", "The ground state's moments on uranium are the spins alone, without the orbital moments that spin–orbit coupling brings. The real moments on uranium, and their order, may be quite different, or they may vanish.", "r²SCAN puts the filled 5f levels of uranium too high and the empty ones too low, so the real gap may be much wider than r²SCAN's.", "The ground state's two gaps alone don't show whether spin–orbit coupling has inverted the bands.", "r²SCAN can choose the wrong magnetic order, or give one to a crystal that really has none."], "values": {"sites": {"Ba": {"Vzz_1e21_V_per_m2": -8.81, "asymmetry": 0.27, "isotope": "137Ba", "quadrupole_coupling_size_MHz": 50.3, "highest_NQR_line_MHz": 25.5}, "Ni": {"Vzz_1e21_V_per_m2": -5.59, "asymmetry": 0.68, "isotope": "61Ni", "quadrupole_coupling_size_MHz": 21.9, "highest_NQR_line_MHz": 11.8}, "U": {"Vzz_1e21_V_per_m2": null}, "S1": {"Vzz_1e21_V_per_m2": 3.62, "asymmetry": 0.18, "Vzz_axis": "towards a neighbouring Ni", "isotope": "33S", "quadrupole_coupling_size_MHz": 6.07, "highest_NQR_line_MHz": 3.05}, "S2": {"Vzz_1e21_V_per_m2": 3.45, "asymmetry": 0.42, "Vzz_axis": "towards a neighbouring Ni", "isotope": "33S", "quadrupole_coupling_size_MHz": 5.79, "highest_NQR_line_MHz": 2.98}, "S3": {"Vzz_1e21_V_per_m2": 2.34, "asymmetry": 0.52, "Vzz_axis": "at 22° to its shortest bond (to Ni)", "isotope": "33S", "quadrupole_coupling_size_MHz": 3.92, "highest_NQR_line_MHz": 2.05}, "S4": {"Vzz_1e21_V_per_m2": -4.59, "asymmetry": 0.59, "Vzz_axis": "at 72° to its shortest bond (to Ni)", "isotope": "33S", "quadrupole_coupling_size_MHz": 7.71, "highest_NQR_line_MHz": 4.07}}}, "structure": {"cell": {"a": 6.289, "b": 6.503, "c": 8.532, "alpha": 88.52, "beta": 70.78, "gamma": 84.28}, "sites": [["Ba", "2i", 0.2502, 0.2485, 0.4369], ["Ni", "2i", 0.2254, 0.7423, 0.1796], ["U", "2i", 0.2339, 0.2104, 0.9377], ["S", "2i", 0.0059, 0.5026, 0.7978], ["S", "2i", 0.0336, 0.9858, 0.7742], ["S", "2i", 0.4222, 0.7469, 0.3515], ["S", "2i", 0.443, 0.7835, 0.9209]], "relaxed_in": "r²SCAN", "starting_structure": "a calculated one from the Alexandria database"}, "ground_state": {"method": "r²SCAN", "program": "our DFT code", "energy_above_hull_meV_per_atom": 59, "magnetic_order": "ferrimagnetic"}, "notes_on_the_results": {"notes": ["In 10²¹ V/m², Vzz comes out as +26.1 (asymmetry 0.69) at U. That isn't given as a value, since the f shell may be partly filled, and this calculation can't be relied on for which of its orbitals are filled.", "By Löwdin's projections, S1's p orbital along the axis of Vzz holds 1.51 electrons, and the two across it 1.56 each on average; S2's p orbital along the axis of Vzz holds 1.50 electrons, and the two across it 1.54 each on average; S4's p orbital along the axis of Vzz holds 1.58 electrons, and the two across it 1.51 each on average. These counts move charge from anions to cations, so they compare only between sites with like neighbours, and to about 0.03 electron. In our tests an imbalance of under 0.2 electron followed the gradient poorly.", "The remaining notes are on the crystal's structure and ground state.", "The crystal's relaxation began in space group P2_1/m with 14 atoms in the primitive cell, and didn't keep that symmetry."]}, "run_times": {"this_property": ["Our DFT code, r²SCAN single point with electric field gradients (28 atoms, 144 k-points, spin-polarised): 19 min on 32 vCPUs (Intel Xeon).", "Our DFT code, r²SCAN single point (28 atoms, 144 k-points, spin-polarised): 19 min on 32 vCPUs (Intel Xeon).", "Together these used 20 vCPU-hours."]}}